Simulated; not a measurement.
{"property": "adsorption energy beyond DFT", "adsorbate": "O", "adsorbate_name": "oxygen atom", "adsorbate_formula": "O", "surface": "bare Ta(110)", "series": ["Adsorption of single atoms on bare Ta(110), changing the element", "Adsorption of OHx on bare Ta(110), changing the number of H", "Adsorption of O on the close-packed faces of bare metals, changing the metal"], "definition": "The energy of the slab with one adsorbate, less those of the relaxed clean slab and the free adsorbate, so that a negative one means binding. It has no zero-point, thermal or spin–orbit term.", "slab": "The slab was cut from the bulk crystal, with 4 atomic layers. The lowest 2 are held at the bulk's places. Its cell has 64 Ta, and one adsorbate on one side, which is 0.81 per nm².", "structures": "A value beyond DFT is from single points on r²SCAN+rVV10's lattice and structures, and not at its own minimum. The structure with the adsorbate is the lowest found in which it stays whole, from poses that learned potentials proposed. It is bonded to 3 Ta of the surface, in a hollow with no atom of the next layer beneath it.", "methods": {"RPA": "Exact exchange and the RPA's correlation on PBEsol's orbitals, with PAW, cutoffs of 570 eV for the orbitals and 200 eV for the response, and the DFT code's own corrections for that cutoff and for the mesh. It takes the whole slab, without spin, in a cell 20 Å high, with a shifted 2×2 mesh, and the free adsorbate in a box, spin-polarised, with 2 unpaired electrons. The slab has Fermi–Dirac smearing of 0.1 eV.", "the functionals": "Plane-wave PAW DFT, with a dipole correction and Gaussian smearing of 0.2 eV, extrapolated to none. r²SCAN+rVV10 relaxed the slabs at a cutoff of 570 eV with a shifted 3×3 mesh. rev-vdW-DF2, vdW-DF2 and RPBE each relaxed the lowest structure and its references again, with no search of its own (so a looser form may be lower in it) and with the slab scaled to its own lattice, at 510 eV (570 for vdW-DF2). The free adsorbate is in a box, at Γ with 0.01 eV of smearing. The DFT code's cutoffs are the middle of a smooth edge, and its single points have its search for lower electronic states. The slab's runs have no spin, and that with the adsorbate was tested for a magnetic state."}, "known_errors": {"beyond DFT": "This sort of face and adsorbate is unchecked against measurements. Against 14 measured energies of H, O, I, CH₃, CO and NO on late transition metals, RPA erred by 0.12 eV (6%) on average, which met our marks; r²SCAN+rVV10 erred by 0.54 eV (27%) in the same cases. In tests of convergence alone, a finer mesh or a higher response cutoff moved the RPA by 0.01 eV (1%) on average.", "the functionals": "Against 21 measured energies of atoms, CH₃, CO and NO on late transition metals, most at a higher coverage than ours, r²SCAN+rVV10 failed our check. It missed them by 0.55 eV on average (23% of their mean), always binding too strongly, and changes between like cases by 0.14 eV (38%). The other methods' errors in the energies were 20% in rev-vdW-DF2, 8% in vdW-DF2 and 8% in RPBE. For CO and NO alone r²SCAN+rVV10's error was 51%, and it put CO on another site on 4 of 5 metals where it is measured on top. Against the RPA on its own structures, on Cu, Ru, Mo and TiN, r²SCAN+rVV10 bound molecules more strongly by 0.42 eV on average (44%, in 38 cases), and atoms and radicals by 0.45 eV (12%, in 17). rev-vdW-DF2 did so by 21% and 13%. In 70 random cases, two searches that were at least as thorough as this one differed by over 0.05 eV in five (by up to 1.2 eV, or about 50%), and in a sixth only one of them found a minimum with the molecule whole. So a lower structure is missed in a few per cent or more. In 25 cases, 1.3 to 2 times the area moved the energy by 0.02 eV on average (1%), and 0.19 at most. On ten metallic faces two more held layers moved CO's and O's energies by 0.06 eV on average (2%), and by 0.13 at most."}, "adsorption_energy_eV": {"RPA": -7.45, "r²SCAN+rVV10": -8.25, "rev-vdW-DF2": -8.14, "vdW-DF2": -7.75, "RPBE": -7.58}, "agreement": "All the methods agree on the sign.", "structure": {"about": "In Å, from the slab's nearest atom, with z along the outward normal.", "cell_ang": [[11.41, 0.0, 0.0], [-3.803, 10.757, 0.0], [0.0, 0.0, 24.0]], "adsorbate": ["O 0.33 1.71 1.04"], "nearest_atoms_of_the_slab": ["Ta 0.00 0.00 0.00", "Ta 1.83 2.59 0.00", "Ta -1.14 2.75 0.02", "Ta 2.93 -0.13 -0.11", "Ta 0.95 1.27 -2.32", "Ta 0.93 5.33 -0.09", "Ta -2.88 -0.07 -0.09", "Ta -0.02 3.96 -2.28", "Ta -1.91 1.28 -2.28", "Ta -1.95 5.41 -0.04"]}, "run_times": ["the RPA on PBEsol's orbitals, in the DFT code, 2 runs (64 to 65 atoms): 193 to 206 s each on one H200.", "the RPA on PBEsol's orbitals, in the DFT code (1 atoms): 11 s on one H100."]}